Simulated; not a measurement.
{"formula": "Ti3SiC2", "space_group": "P6_3/mmc", "property": "sound speeds, the Debye temperature, and rough estimates of the thermal conductivity", "method": {"name": "Christoffel's equation for sound, starting from the crystal as relaxed in PBE", "program": "dft", "run_in": "PBE", "by_quantity": ["Debye temperature, longitudinal speed of sound, transverse speed of sound: PBE, from the elastic constants"], "in_general": "The elastic constants, from strained cells in the ground state's own method, give the speeds and the Debye temperature. Cahill's model gives the conductivity of a glass, and Slack's formula a rough one for the crystal, with no scattering calculated and the anharmonicity guessed from Poisson's ratio. In our test on 51 measured crystals, with r²SCAN's elastic constants, Slack's was typically off by a factor of 2.6, either way. The ground state's own program gives the stresses. Our own scripts fit the elastic constants to them, and apply the published formulas."}, "values": {"longitudinal_sound_speed_of_a_polycrystal_in_km/s": 9.09, "shear_sound_speed_of_a_polycrystal_in_km/s": 5.58, "Debye_mean_of_the_sound_speeds_in_km/s": 6.15, "highest_sound_speed_in_any_direction_in_km/s": 9.2, "lowest_sound_speed_in_any_direction_in_km/s": 5.34, "acoustic_impedance_of_a_polycrystal_in_MRayl": 40.8, "Debye_temperature_from_the_elastic_constants_in_K": 799, "least_lattice_thermal_conductivity_at_300_K_by_Cahill's_model_in_W/(m_K)": 1.5, "lattice_thermal_conductivity_at_300_K_by_Slack's_formula_in_W/(m_K)": null}, "structure": {"cell": {"a": 3.073, "c": 17.724}, "sites": [["Ti", "2a", 0, 0, 0], ["Ti", "4f", "1/3", "2/3", 0.1347], ["Si", "2b", 0, 0, 0.25], ["C", "4f", "1/3", "2/3", 0.5723]], "relaxed_in": "PBE", "starting_structure": "a measured one from the Crystallography Open Database"}, "notes_on_the_results": {"notes": ["Sound, from the elastic constants by the DFT code's PBE: in a polycrystal 9.09 km/s lengthwise and 5.58 in shear, from a bulk modulus of 184 GPa, a shear modulus of 140 GPa and a density of 4.48 g/cm³. Its acoustic impedance is 40.8 MRayl.", "The three waves' speeds in km/s are 9.01, 5.78 and 5.53 along a; 8.84, 5.78 and 5.78 along c. Over all directions they range from 5.34 to 9.20.", "Debye temperature: 799 K, from a mean speed of 6.15 km/s, which is over the single crystal's directions and weights the slowest waves most.", "Cahill's model gives 1.50 W/(m K) at 300 K for the conductivity that its lattice would have as a glass, which is roughly the least that it could have.", "In PBE it is a metal, whose electrons carry and scatter heat, so Slack's estimate is left out."]}, "run_times": {"this_calculation": ["PBE relaxation in a fixed cell for the elastic constants, 4 runs (12 atoms, 1,936 k-points): from 10 s (4 steps) to 2.0 min (5 steps) on 16 vCPUs, summing to 3.9 min."]}}